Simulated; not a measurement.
{"formula": "LiMoO2", "space_group": "R-3m", "property": "band gap", "method": {"name": "HSE06, without phonons or spin–orbit coupling", "program": "dft", "known_error": "In our one test on a magnet of a 4d or 5d metal HSE06's gap was about 2 eV wider than the measured one, and in 44 magnetic insulators of 3d metals it missed by 0.7 eV on average."}, "notes": ["Whether the gap is direct is judged in the zone of the magnetic cell, which is 4 times as large as the crystal's primitive cell and folds its bands.", "Excitations within a partly filled d shell can absorb light far below this gap.", "An atomic sphere holds only a third to three quarters of a 4d or 5d ion's spin.", "The remaining notes are on the crystal's structure and ground state.", "The gap in r²SCAN+U may be too narrow, but a U on Mo or W can also open a gap in a crystal that is really a metal.", "r²SCAN+U can choose the wrong magnetic order, or give one to a crystal that really has none."], "caution": "Some of these results are doubtful; see the notes after them.", "structure": {"cell": {"a": 3.057, "c": 15.054}, "sites": [["Li", "3a", 0, 0, 0], ["Mo", "3b", 0, 0, 0.5], ["O", "6c", 0, 0, 0.2474]], "relaxed_in": "r²SCAN+U (U = 2.7 eV on Mo)", "starting_structure": "a calculated one from the Materials Project"}, "values": {"band_gap_eV": 2.83, "gap_type": "indirect", "least_direct_gap_eV": 2.98, "sizes_of_the_largest_moments_within_atomic_spheres_μB": {"Mo": 1.56}}, "ground_state": {"method": "r²SCAN+U", "program": "dft", "energy_above_hull_meV_per_atom": 0, "band_gap_eV": 3.4, "magnetic_order": "antiferromagnetic"}, "notes_on_the_results": {"notes": ["HSE06 can hold up moments and open a false gap in a compound of a 4d or 5d metal that is really a metal, as many ruthenates and molybdates are.", "The remaining notes are on the crystal's structure and ground state.", "The lowest calculated mixture of competing phases rests on the fitted energy of Mo, with which that metal's compounds are usually off by 0.1 eV for each of its atoms, and seldom by over 0.3. Alloys and other metal-rich compounds of Mo are left out in r²SCAN+U, and one of them might lower the mixture.", "In its magnetic order, a distortion strains the crystal by up to 1.1% and shifts atoms by up to 0.08 Å, which is averaged out in the structure that is given.", "A U works against bonds between atoms of Mo or W, and favours moments in their place: in our tests with r²SCAN, it removed the pairs of MoO₂'s measured structure, and took the real La₂Mo₂O₇ from 9 to 67 meV per atom above the hull. Here such atoms have moments and lie near enough to bond, so those moments, the structure and any gap may be false, and the crystal may seem more stable than it is."]}, "run_times": {"this_property": ["HSE06 single point with band energies (16 atoms, 36 k-points, bands at 9 k-points, spin-polarised): 25 s on 16 vCPUs (AMD EPYC).", "PBEsol+U single point (16 atoms, 20 k-points, spin-polarised): 4 s on 4 vCPUs (AMD EPYC).", "HSE06 single point (16 atoms, 36 k-points, spin-polarised): 61 s on 16 vCPUs (AMD EPYC).", "Together these used 23 vCPU-minutes."]}}